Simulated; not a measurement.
{"formula": "AgVO3", "space_group": "Cm", "property": "point defect", "of": {"defect": "interstitial O"}, "method": {"name": "r²SCAN supercell at one k-point, searched from several starting structures in PBEsol, corrected for its size, and set against HSE06's band edges", "program": "VASP 6.6.1, with our DFT code for the band edges and the permittivity, and pydefect 0.10.1 for the correction", "known_error": "This sort of defect wasn't checked systematically, but donors' levels deeper than 0.1 eV were 0.4 eV from measured ones on average, and anion vacancies' 0.6 eV; formation energies were 0.5 eV off for Schottky and Frenkel pairs, nearly all in halides, and a like calculation of neutral oxygen vacancies was 0.8 eV off."}, "notes": ["Charges from +2 to −2 were calculated, in a supercell of 80 atoms whose images lie 10.5 Å apart. There, at one mean-value k-point, away from Γ, VASP relaxed 18 defect structures with PBEsol, and then, with r²SCAN, the best at each charge that the defect held. A relaxation stops, often at its first step in the second functional, once it is predicted to gain under 4 meV more in the first or 8 meV in the second, and that gain is counted. One that runs out of steps may have up to 50 meV left. The size correction (after Kumagai and Oba) uses a static permittivity of 11 to 22 by axis.", "Each charge's spin was chosen at a k-point that splits degenerate levels, and in PBEsol unless another came close there, so a higher one may be the true one. Only its likeliest places were calculated, so a lower one may have been missed. Only the nearest neighbours are listed, so longer bonds may be left out. In such a compound of V, HSE06's gap may be too wide as well as too narrow, and the levels' depths err with it. The edges' error also passes into the formation energies of charged states, and of those with a shallow or localised carrier.", "The remaining notes are on the crystal's structure and ground state.", "r²SCAN puts Cu's and Ag's filled d levels too high, so such a compound's gap is typically 0.8 to 1.5 eV too narrow, and can close."], "caution": "Some of these results are doubtful; see the notes after them.", "structure": {"cell": {"a": 18.106, "b": 3.553, "c": 8.012, "beta": 104.64}, "sites": [["Ag", "2a", 0, 0, 0], ["Ag", "2a", 0.0988, 0, 0.7311], ["Ag", "2a", 0.2973, 0, 0.9079], ["Ag", "2a", 0.5508, 0, 0.3697], ["V", "2a", 0.2294, 0, 0.4303], ["V", "2a", 0.4205, 0, 0.6383], ["V", "2a", 0.6772, 0, 0.0944], ["V", "2a", 0.8719, 0, 0.3021], ["O", "2a", 0.1428, 0, 0.4645], ["O", "2a", 0.2005, 0, 0.1529], ["O", "2a", 0.2894, 0, 0.6247], ["O", "2a", 0.3601, 0, 0.3651], ["O", "2a", 0.4279, 0, 0.8517], ["O", "2a", 0.5129, 0, 0.6302], ["O", "2a", 0.5852, 0, 0.104], ["O", "2a", 0.6712, 0, 0.8814], ["O", "2a", 0.7389, 0, 0.3607], ["O", "2a", 0.8126, 0, 0.1024], ["O", "2a", 0.8989, 0, 0.575], ["O", "2a", 0.9587, 0, 0.27]], "relaxed_in": "r²SCAN", "starting_structure": "a calculated one from the Materials Project"}, "values": {"host_band_gap_eV": 2.85, "stable_charges": null, "transition_levels": [{"charges": "+1/0", "above_valence_band_eV": null, "below_conduction_band_eV": null}, {"charges": "0/-2", "above_valence_band_eV": 1.82, "below_conduction_band_eV": 1.03}], "formation_energy_with_fermi_level_at_valence_band_top_eV": {"+1": null, "0": 1.92, "-2": 5.56}, "formation_energy_with_fermi_level_in_mid_gap_eV": 1.92, "growth_for_these_energies": {"chemical_potentials_from_elements_at_0_K_eV": {"O": -1.05}, "in_equilibrium_with": ["elemental Ag", "solid AgV₃O₈ from the Materials Project"]}, "unpaired_electrons": {"+1": 1, "0": 0, "-2": 0}}, "ground_state": {"method": "r²SCAN", "program": "our DFT code", "energy_above_hull_meV_per_atom": 0, "magnetic_order": "none"}, "notes_on_the_results": {"notes": ["Aligned by the mean electrostatic potential, HSE06's valence-band top lies 0.70 eV below r²SCAN's, and its conduction-band bottom 0.45 eV above r²SCAN's, whose gap is 1.70 eV with the supercell's settings. Unless it is said below, a deep level stays put while those edges move, so its depth changes by that edge's shift.", "The level (0/−2) takes more than one electron at once, but the energy at a charge of −1 isn't settled, so a negative U isn't shown.", "At a charge of −2, it has 2 V at 1.90 Å, 1 Ag at 2.20 Å and 1 O at 2.27 Å. At a charge of 0, it has 1 O at 1.47 Å, and one O atom has moved 0.8 Å away from it. At a charge of +1, with one unpaired electron and 41% of the atoms' spin on one Ag and one O, it has 1 O at 1.43 Å, and one Ag atom has moved 1.3 Å off its site.", "By these energies the crystal can't form from O₂ at 1000 K and 1 bar (−1.10 eV for O), so the growth that needs the least of that gas is taken, whether or not it is the best. From its element at 0 K, whatever else that would form, it costs 1.06 eV less.", "The following capture's numbers are only for information, and aren't settled, since the energy of one of its two charges isn't. At a charge of +1 the defect can capture an electron from the conduction-band bottom, which frees 1.95 eV. The atoms then move, by 16.0 amu^½ Å in mass-weighted distance, and give 0.61 eV to phonons, so the emission peaks at 1.35 eV. Of that relaxation, 0.15 eV is the correction for the cell's size, mostly for the ions' polarisation beyond it. The motion and its forces are only those within the cell. By the forces that set off that motion, the phonons' mean energy is 39 meV. That makes the band 0.36 eV wide at half its height in the cold, and 0.45 eV at 300 K. The classical barrier to capture and the Huang–Rhys factor are too sensitive to the small forces that were left on the initial structure to be given. Any error in HSE06's gap passes into these energies. Stiff modes rule the phonons' mean energy, and far softer ones the atoms' motion, so a Huang–Rhys factor made from that energy couldn't be trusted. In our tests in GaN, this method's emission peaks were 0.15 to 0.9 eV too low.", "This method gives each carrier all of its band edge's move from r²SCAN to HSE06, or none of it, though a carrier may really take a part. Carriers that several atoms near the defect share are given none, which may leave the calculated state too low at a charge of +1 and −1. Carriers in a wide orbital are given all of it, which raises the calculated state by 1.4 eV at a charge of +2, and may be too much. So the energy at a charge of +2, +1 or −1 turns on that, and isn't settled. That leaves the list of stable charges and the level (+1/0) unsettled.", "These numbers aren't settled, and are only for information. The charges that came out stable are +1, 0 and −2. With the Fermi level at the valence-band top, the formation energy came out at 1.70 eV at a charge of +2, 1.02 eV at +1 and 4.45 eV at −1. Counted from the valence-band top, the runs put the level (+1/0) at 0.90 eV.", "With the Fermi level less than 0.07 eV below the conduction-band bottom its energy is below zero, so it would form until it had pushed the Fermi level back."]}, "run_times": {"this_property": ["Our DFT code, r²SCAN single point (20 atoms, 60 k-points): 25 s on 4 vCPUs (AMD EPYC).", "Our DFT code, HSE06 single point with band energies (20 atoms, 60 k-points, bands at 4 k-points): 3.6 min on 16 vCPUs (AMD EPYC).", "Our DFT code, r²SCAN single point with band energies (20 atoms, 96 k-points, bands at 4 k-points): 27 s on 4 vCPUs (AMD EPYC).", "Our DFT code, r²SCAN DFPT Γ-point phonons, permittivity and Born charges with their ground state (20 atoms, 80 k-points, further k-points of its own for the field's response): 7 s on one H100 GPU.", "pydefect, finite-size charge corrections, 26 runs: 2 to 5 s each on 4 vCPUs, summing to 68 s.", "Its runs, timed or not, include those on the perfect crystal, and any on an element, but not those behind its hull of competing phases."]}}